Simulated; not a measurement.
{"formula": "LiAu3", "space_group": "Pm-3m", "property": "Seebeck coefficient against doping and temperature", "of": {"carriers": "holes"}, "method": {"name": "Boltzmann equation at a constant relaxation time, on HSE06's bands with spin–orbit coupling, as our own script fitted them to its levels and r²SCAN's", "program": "The DFT code and BoltzTraP2 26.3.1", "known_error": "In our tests on five undoped semimetals at 300 K, it had the wrong sign in two, and missed the measured coefficients by 8 to 79 μV/K, while it gave another, Fe₂VAl, a false gap of about 1 eV. In later tests with the DFT code on ScAs and WSi₂, whose bands overlap by over 1 eV, it had the right signs, and missed their small coefficients by up to 7 μV/K. Our only test on a doped crystal whose bands overlap by over 0.1 eV in r²SCAN was Cu₃SbSe₄, which is really a semiconductor, and there it missed measured coefficients by up to 370 μV/K."}, "notes": ["Each mass is that of one parabolic band with as many holes and the same conductivity or Seebeck coefficient. Those are of the holes alone, and count the undoped crystal's own among them.", "While one sign of carrier conducts, the coefficient depends on how the relaxation time changes with energy, and not on its length. The second set of values has scattering in proportion to the density of states, which in doped crystals missed measurements by more, nearly always falling short, and sometimes had the wrong sign. Among undoped semimetals it had the measured sign in CoSi, NbP, NbAs, TaAs and ScAs, but on r²SCAN's bands not in Fe₂VAl.", "Doping only moves the Fermi level in the static crystal's bands, which is crude at 10²¹ per cm³. Phonon drag and polarons are left out, and whether the crystal can be so doped or so heated isn't calculated."], "caution": "Some of these results are doubtful; see the notes after them.", "structure": {"cell": {"a": 4.024}, "sites": [["Li", "1a", 0, 0, 0], ["Au", "3c", 0, 0.5, 0.5]], "relaxed_in": "r²SCAN", "starting_structure": "a measured one from the Crystallography Open Database"}, "values": {"seebeck_coefficient_microvolt_per_K": null}, "ground_state": {"method": "r²SCAN", "program": "dft", "energy_above_hull_meV_per_atom": 0, "magnetic_order": "none"}, "notes_on_the_results": {"notes": ["The fit to HSE06's levels misses by more than our check allows. The interpolation misses further points by about 19 meV, which is more than our check allows. So the figures are only a guide, and aren't counted as this crystal's values.", "The bands are r²SCAN's, corrected by a fit to HSE06's own levels at 79 k-points. Near the edges the fit misses a point that is left out of it by about 33 meV, on average.", "The bands have an overlap of 2.26 eV, against an overlap of 1.97 eV in r²SCAN with spin–orbit coupling. A narrow gap or an overlap can change much with the method, and these results with it.", "Within 0.3 eV of their top, the valence bands have maxima at a point near k = (0.15, 0.15, 0.15) (8 valleys), at a point near k = (0.1, 0.1, 0.1) (8 valleys), at a point near k = (0.07, 0.07, 0.07) (8 valleys) and at Γ (one valley, 0.06 eV lower). Here k is in the reciprocal axes of the conventional cell. Valleys with a barrier of under 15 meV between them count as one.", "BoltzTraP2 interpolated the bands from 682 k-points that symmetry leaves distinct, and misses further points in and around the overlap by about 19 meV.", "If the real crystal has a gap, even HSE06 may leave it too narrow or closed, since the structure was relaxed without one, which can move the bonds that set it.", "The undoped crystal's own electrons and holes change the coefficient by 10 μV/K or more up to 10²¹ per cm³ at 300 K, up to 10²¹ at 600 K and up to 10²¹ at 900 K, and the second set's often at heavier doping and lower temperature too. Those values, of which some even have their sign reversed, hang on the overlap, and on giving electrons and holes the same relaxation time.", "The undoped values hang on the overlap, and the coefficient above all on the assumption that electrons and holes have the same relaxation time. At 600 and 900 K the two sets disagree even in its sign, so the bands alone don't settle it.", "No doping that was calculated gives the coefficient the carriers' own sign, so they have no power factor."]}, "run_times": {"this_property": ["r²SCAN+SOC single point with band energies, 4 runs (4 atoms, 864 k-points): from 9 s (bands at 10 k-points) to 12 s (bands at 35 k-points) on 4 vCPUs (AMD EPYC), summing to 40 s.", "r²SCAN+SOC single point with band energies, 5 runs (4 atoms, 864 k-points): from 9 s to 12 s (both of those: bands at 125 k-points) on 16 vCPUs (AMD EPYC), summing to 52 s.", "Gaussian-process model of a hybrid's correction to the bands, 5 runs: 2 s each on 4 vCPUs, summing to 10 s.", "HSE06+SOC single point with band energies, 4 runs (4 atoms, 5×5×5 k-mesh, light settings): from 19 s (bands at 16 k-points) to 28 s (bands at 21 k-points) on 16 vCPUs (AMD EPYC), summing to 91 s.", "BoltzTraP2, band interpolation and Boltzmann transport (4 atoms, 8 bands, 682 irreducible k-points): 42 s on 4 vCPUs (Intel Xeon).", "BoltzTraP2, band interpolation and search for valleys (4 atoms, 8 bands, 682 irreducible k-points): 36 s on 4 vCPUs (Intel Xeon).", "Together these used 47 vCPU-minutes."]}}